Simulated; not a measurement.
{"property": "capture of carriers at a defect's level", "host": "β-Si₃N₄", "formula": "Si3N4", "space_group": "P6_3/m", "defect": "B on a site of Si next to Ge on a site of Si", "symbol": "B_Si–Ge_Si", "level": "(-2/-3)", "method": "Every value is calculated by DFT, and not measured, in our plane-wave PAW DFT code. Each is under its method's name: the screened hybrid HSE06; DD-r²SCAN, which is r²SCAN with a share of 1/ε∞ = 0.248 of unscreened exact exchange; the middle-range hybrid HISS; or plain r²SCAN, whose gap is too narrow. The cell has 168 sites, on r²SCAN's lattice, with one mean-value k-point and smooth cutoffs centred on 480 eV (HSE06 and HISS) and 510 eV (DD-r²SCAN and r²SCAN). Each charge's start came from a search of many sites, shapes and spins in r²SCAN and HSE06, on an earlier build. HSE06 relaxed those starts. To find two states that a downhill path joins, one charge's structure is then given the other charge and relaxed. Each method relaxed both states at those spins, and followed each along the line through the minima, with closed shells kept unpolarised. Lower electronic states were searched for at both minima's structures, and not at the other points. The points take a looser SCF tolerance than the default, which moved a test's energy by under 0.2 meV. Where the carrier leaves its orbital on the defect, the difference of the two curves is extended as a straight line. Levels have Kumagai and Oba's correction (Phys. Rev. B 89, 195205), and count from that method's own band edges. The ions beyond the cell are added, as a second vibration that a point charge displaces, to the relaxation energies, Huang–Rhys factors, light, barriers and cross-sections. Cross-sections follow Alkauskas, Yan and Van de Walle (Phys. Rev. B 90, 075202), on each method's anharmonic curves. All take HSE06's electron–phonon coupling with the bands within 26 meV of the edge, uncorrected for the cell's charge, and a point charge's Sommerfeld factor at HSE06's harmonic mean mass. That analysis is by our own code. There is no spin–orbit coupling, dispersion term, vibrational entropy or narrowing of the gap by vibrations.", "lab_check": {"result": "This kind missed most of the marks that were set before it was compared with measurements. Only its levels passed. The figures are HSE06's, mostly for Si, Ge and GaN, and no gate oxide or silicon nitride was checked.", "levels": "Passed in HSE06 and DD-r²SCAN, and missed in the other two. 55 of 57 were found, and missed by 0.13 eV on average (10% of the gap), and by up to 0.67. DD-r²SCAN's missed by 0.13, HISS's by 0.18 and r²SCAN's by 0.28. Differences within a host missed by 0.14 eV, which is 90% of their mean size, though those over 0.2 eV had the right sign in 93% of pairs. The only three in oxides (Ga₂O₃ and ZnO) were all about 0.4 eV too shallow (34 to 71% of their depth). HSE06's gaps of GaN and AlN are 8% too narrow, and the other hybrids' 5 to 16% too wide. Oxides' gaps may be further off.", "relaxation_energies": "Missed. 20 were too large by 0.17 eV on average (53% of the measured mean), as an offset and not a factor, and the other hybrids' were larger still. In GaN about 0.07 eV of that comes from how the measured ones are defined. Changes within a host were good to 28%, and those over 0.1 eV had the right sign in 96% of pairs. Ten phonon energies were 37% too low, largely as they leave out the ions beyond the cell.", "light": "Missed. All 16 energies were too low, by 0.45 eV on average (17%; DD-r²SCAN's missed by 12% and HISS's by 11%) and by up to 1.3 in ZnO, though changes over 0.2 eV within a host all had the right sign. Ten widths in GaN were within 11% on average, but their order was unreliable.", "cross_sections": "Missed badly. 30 of 44 got a value. The 16 that release under three times their relaxation energy were off by a median factor of 10, and by up to 10⁵. The other 14 were off by a median factor of about 6,000, and by up to 10¹⁰ or more, nearly all too low, as were all 7 at attractive centres.", "barriers": "Missed. The cross-sections' own had a value for only 11, which missed by 0.02 eV on average, or as much as their size. Of the 16 classical barriers on the curves, 8 were under 0.1 eV, and the rest were 0.12 to 2.3 eV. So a high barrier or a small cross-section here doesn't show that the real capture is slow."}, "known_error": "A random sample, of 69 levels of 25 defects, was repeated in HSE06 in a cell about twice as large, at one k-point. In gaps over 2 eV the levels moved by 0.3% of the gap on average, the relaxation energies by 1.5% of their mean and the barriers by 5% of theirs. In narrower gaps those were 1.3%, 7% and 27%, the last mostly in a few cases. Cross-sections typically moved under twofold, but at worst by over 10⁵ (in Ge). By the later, fuller set of those repeats, about one in nine distances between the minima, and one in seven Huang–Rhys factors, moved by 10% or more. Searching 26 crossings in all coordinates changed their barriers by about 20% of their mean, and lowered 5 by over 0.1 eV. In a small cell, VASP's HSE06 repeated 172 sums of the two relaxation energies to 0.3% of their mean in the wider gaps, and to 0.5% in the narrower. In one more it ended in another electronic state, and was 55% higher. A barrier that rests on an extended curve is rough. Searching 61 defects again, with three times the random moves, found a lower state at 7 of their 183 stable charges (4%).", "definitions": "Q is the mass-weighted distance along the straight line from the higher charge's minimum (x = 0) to the lower's (x = 1). A charge's relaxation energy is its energy at the other's structure above its own minimum. Its phonon energy is from the cell's curvature along Q about that minimum, and its Huang–Rhys factor counts the phonons in its relaxation. A barrier on the curves is the least classical energy at which the two states meet, with the carrier at its band's edge. Tunnelling or a crossing off the line can make a real activation energy far lower, and a repulsive centre's field adds to it. Marcus's is (released − λ)²/4λ, for the mean relaxation energy λ, where the two are within twofold. A capture is inverted if it releases more than the final charge's relaxation energy. Light's energies are vertical ones, between the level and that band's edge. They're given where they lie in the gap and both charges keep the carrier on the defect, and don't show that it glows. A width is at half height, for a Gaussian. It takes one vibration along the line for all those in the cell, and so is narrower than they would give wherever soft and stiff ones both take part. A cross-section is for direct capture by many phonons alone, into one final structure, and is the coefficient over √(3kT/m), with the density-of-states mass. It leaves out capture through excited or hydrogen-like states, other vibrations, Auger capture and light, so a real one can be far larger. The carrier is taken to be in its band, though many oxides trap holes by themselves. A host's atom between the sites, with an empty site beside it, has sometimes just swung aside by about 1 Å, with its bonds whole. A small v is a vacancy.", "notes_with_values_in_HSE06_unless_they_name_another_method": ["Some of these results are doubtful; see the notes after them."], "band_gap_eV": {"HSE06": 5.77, "DD-r²SCAN": 6.95, "HISS": 6.62, "r²SCAN": 4.99}, "level_above_valence_band_eV": {"HSE06": 3.89, "DD-r²SCAN": 4.56, "HISS": 4.54, "r²SCAN": 3.23}, "distance_between_the_minima_u½Å": {"HSE06": 4.23, "DD-r²SCAN": 4.13, "HISS": 4.23, "r²SCAN": 4.03}, "longest_move_of_an_atom_Å": {"HSE06": 0.48, "DD-r²SCAN": 0.47, "HISS": 0.48, "r²SCAN": 0.46}, "part_of_each_relaxation_energy_from_ions_beyond_the_cell_eV": 0.21, "states": [{"charge": -2, "net_spin_μB": 1, "structure_in_HSE06": "One B lies on a 4-fold site of Si, with 4 N at 1.57 to 1.65 Å. One Ge lies between the sites, with 3 N at 1.81 to 1.88 Å. A 4-fold site of Si is empty, 3.14 Å from the B and 1.15 Å from the Ge. Those two atoms are 2.82 Å apart.", "relaxation_energy_eV": {"HSE06": 1.19, "DD-r²SCAN": 1.26, "HISS": 1.32, "r²SCAN": 1.11}, "phonon_energy_meV": {"HSE06": 20, "DD-r²SCAN": 22, "HISS": 22, "r²SCAN": 21}, "Huang_Rhys_factor": {"HSE06": 50.0, "DD-r²SCAN": 50.0, "HISS": 53.0, "r²SCAN": 45.0}}, {"charge": -3, "net_spin_μB": 0, "structure_in_HSE06": "One B lies on a 4-fold site of Si, with 4 N at 1.53 to 1.66 Å. One Ge lies between the sites, with 3 N at 1.90 to 2.07 Å. A 4-fold site of Si is empty, 3.12 Å from the B and 1.63 Å from the Ge. Those two atoms are 2.77 Å apart.", "relaxation_energy_eV": {"HSE06": 1.52, "DD-r²SCAN": 1.57, "HISS": 1.64, "r²SCAN": 1.43}, "phonon_energy_meV": {"HSE06": 26, "DD-r²SCAN": 27, "HISS": 27, "r²SCAN": 26}, "Huang_Rhys_factor": {"HSE06": 53.0, "DD-r²SCAN": 53.0, "HISS": 55.0, "r²SCAN": 49.0}}], "electron_capture": {"reaction": "B_Si–Ge_Si(-2) + e⁻ → B_Si–Ge_Si(-3)", "centre": "repulsive", "energy_released_eV": {"HSE06": 1.87, "DD-r²SCAN": 2.39, "HISS": 2.09, "r²SCAN": 1.76}, "barrier_on_the_curves_eV": {"HSE06": 0.02, "DD-r²SCAN": 0.09, "HISS": 0.03, "r²SCAN": 0.02}, "Marcus's_barrier_eV": {"HSE06": 0.05, "DD-r²SCAN": 0.17, "HISS": 0.06, "r²SCAN": 0.05}, "emitted_light_eV": {"HSE06": 0.36, "DD-r²SCAN": 0.82, "HISS": 0.45, "r²SCAN": 0.32}, "its_width_at_0_K_eV": {"DD-r²SCAN": 0.59}, "absorbed_light_that_frees_the_carrier_eV": {"HSE06": 3.07, "DD-r²SCAN": 3.65, "HISS": 3.41, "r²SCAN": 2.86}, "doubts_on_the_cross_section": "A point charge overstates the repulsion of so heavy or weakly screened a carrier.", "direct_multiphonon_cross_section_at_300_K_cm²": {"HSE06": 1.9e-20, "DD-r²SCAN": 2.7e-21, "HISS": 1.4e-20, "r²SCAN": 1.9e-20}, "its_range_among_the_hybrids_in_decades": 0.8, "in_HSE06": {"coupling_eV_per_u½Å": 0.0099, "coupling_taken_at": "B_Si–Ge_Si(-3)", "Sommerfeld_factor_at_300_K": 1.1e-05, "coefficient_at_300_K_cm³_per_s": 2.6e-13, "cross_section_cm²": {"150 K": 5.3e-22, "450 K": 9.6e-20}, "its_activation_energy_near_300_K_eV": 0.11}}, "hole_capture": {"reaction": "B_Si–Ge_Si(-3) + h⁺ → B_Si–Ge_Si(-2)", "centre": "attractive", "energy_released_eV": {"HSE06": 3.89, "DD-r²SCAN": 4.56, "HISS": 4.54, "r²SCAN": 3.23}, "barrier_rests_on_an_extended_curve_in": "DD-r²SCAN and r²SCAN", "barrier_on_the_curves_eV": {"HSE06": "not found, as too few points count", "DD-r²SCAN": "over 2.5", "HISS": "not found, as too few points count", "r²SCAN": "1.4 to 2.2, by where the extension begins"}, "Marcus's_barrier_eV": {"HSE06": 1.19, "DD-r²SCAN": 1.75, "HISS": 1.58, "r²SCAN": 0.76}, "emitted_light_eV": {"HSE06": 2.7, "DD-r²SCAN": 3.3, "HISS": 3.22, "r²SCAN": 2.13}, "its_width_at_0_K_eV": {"HSE06": 0.5, "DD-r²SCAN": 0.51, "HISS": 0.52, "r²SCAN": 0.48}, "absorbed_light_that_frees_the_carrier_eV": {"HSE06": 5.41, "DD-r²SCAN": 6.13, "HISS": 6.17, "r²SCAN": 4.67}, "doubts_on_the_cross_section": "An attractive centre often captures much faster through its hydrogen-like states.", "direct_multiphonon_cross_section_at_300_K_cm²": {"DD-r²SCAN": "under 1e-24"}, "in_HSE06": {"coupling_eV_per_u½Å": 0.013, "coupling_taken_at": "B_Si–Ge_Si(-2)", "Sommerfeld_factor_at_300_K": 62.0}}, "agreement_between_methods": {"the_level_lies": {"in the gap's upper half": "HSE06, DD-r²SCAN, HISS and r²SCAN"}, "the_electron's_capture_is": {"inverted": "HSE06, DD-r²SCAN, HISS and r²SCAN"}, "the_hole's_capture_is": {"inverted": "HSE06, DD-r²SCAN, HISS and r²SCAN"}, "range_of_λ_among_the_hybrids_as_percent_of_its_mean": 9}, "atoms_in_HSE06": {"orbital_that_takes_the_carrier": "By Löwdin's projections at x = 0.5 and one k-point, which can make like atoms differ, it has 56% on Ge1 (mostly p), 14% on N1 (mostly p), 7% on N7 (mostly p) and 7% on N6 (mostly p), and 2% on the half of the atoms that is furthest from the defect.", "bonds_and_near_distances_that_change_most_Å_from_-2_to_-3": ["N6–Ge1 1.883 → 2.066", "N7–Ge1 1.848 → 1.982", "N1–Ge1 1.815 → 1.905", "N1–B1 1.566 → 1.530", "N3–B1 1.623 → 1.656", "Si1–N6 1.709 → 1.680"], "columns": "atom | place at x = 0, in Å from the defect's middle | move to x = 1, in Å | moments at x = 0 and 1, in μB | Bader charges likewise", "nearest_atoms": ["B1 | 0.48 -1.63 -0.96 | 0.03 0.02 0.03 | 0.01 0.00 | 2.26 2.25", "Ge1 | -0.71 0.49 0.46 | -0.37 -0.30 -0.03 | 0.47 0.00 | 1.61 1.15", "N1 | 0.54 -0.82 0.38 | 0.00 0.02 -0.01 | 0.13 0.00 | -2.03 -2.14", "N2 | 1.76 -2.55 -0.98 | 0.02 0.00 0.00 | 0.01 0.00 | -2.34 -2.34", "N3 | -0.86 -2.54 -0.96 | 0.01 -0.01 0.00 | 0.01 0.00 | -2.33 -2.32", "N4 | 0.43 -0.67 -2.29 | 0.02 0.00 0.01 | 0.00 0.00 | -2.32 -2.31", "N5 | 1.88 1.84 0.51 | 0.05 0.03 0.00 | 0.00 0.00 | -2.31 -2.31", "N6 | -0.73 1.56 2.01 | -0.03 -0.05 -0.03 | 0.07 0.00 | -2.17 -2.23", "N7 | -0.73 1.59 -1.03 | -0.03 -0.05 0.04 | 0.07 0.00 | -2.15 -2.21", "N8 | -3.04 1.88 0.50 | -0.05 0.09 0.00 | 0.04 0.00 | -2.39 -2.39", "Si1 | -2.24 2.35 1.98 | 0.03 -0.01 -0.01 | 0.02 0.00 | 3.19 3.18"]}, "curves_in_HSE06": {"columns": "x | Q in u½Å | the cell's energy in eV above its own minimum, of B_Si–Ge_Si(-2) | of B_Si–Ge_Si(-3). Brackets mark a point that the curve leaves out, as one charge's electrons are changing their state there or before it, and a dash one that wasn't obtained.", "points": ["-2.13 | -9.02 | (2.102) | –", "-1.51 | -6.37 | 1.228 | (4.447)", "-0.88 | -3.72 | 0.542 | (3.602)", "-0.39 | -1.63 | 0.120 | 2.329", "0.00 | 0.00 | 0.000 | 1.314", "0.25 | 1.06 | 0.058 | 0.765", "0.50 | 2.11 | 0.239 | 0.348", "0.75 | 3.17 | 0.549 | 0.088", "1.00 | 4.23 | 0.987 | 0.000", "1.32 | 5.56 | 1.699 | 0.141", "1.65 | 6.99 | (2.549) | 0.592", "2.01 | 8.51 | – | 1.382", "2.41 | 10.20 | – | 2.571"]}, "host_crystal": {"primitive_cell_Å": ["0.0000 0.0000 -2.9061", "3.8027 -6.5865 0.0000", "-7.6055 0.0000 0.0000"], "supercell_matrix": [[0, 2, 1], [0, 1, -1], [-4, -1, 0]], "nearest_image_Å": 13.2, "means_over_directions_in_r²SCAN": {"optical_permittivity": 4.02, "static_permittivity": 7.75, "mean_longitudinal_optical_phonon_meV": 130}, "masses_of_one_band_and_valley_in_HSE06": {"electron": {"density_of_states": 0.71, "harmonic_mean": 0.47}, "hole": {"density_of_states": 1.0, "harmonic_mean": 0.96}}}, "notes_on_the_results": {"notes_with_values_in_HSE06_unless_they_name_another_method": ["This B_Si–Ge_Si(-2) lies 0.49 eV above the lowest that was found at that charge, and so is metastable. The level between the two charges' lowest states is at 4.38 eV from the valence band's edge.", "In B_Si–Ge_Si(-2), Ge has left its site.", "B_Si–Ge_Si(-2) is never the lowest charge (a negative U), by at least 0.78 eV: -1 and -3 are equal at 5.17 eV from the valence band's edge.", "In B_Si–Ge_Si(-3), Ge has left its site.", "In the search for starts this pair at -2 and -3 lay above its separated parts at every Fermi level, so there it isn't bound, and would last only while they can't move."]}, "run_times": ["HSE06 relaxation and search for lower electronic states in our DFT code, 4 runs (168 atoms): 19 to 25 s each on one H100.", "HSE06 in our DFT code: both charges' relaxations, the points of both curves, and the searches for lower electronic states (168 atoms): 162 s on one H100.", "HSE06 relaxation of the perfect supercell, and band edges in the primitive cell, in our DFT code (168 atoms): 27 s on one H200.", "HSE06 electron–phonon couplings with the band edges in our DFT code (168 atoms): 98 s on one H100.", "DD-r²SCAN in our DFT code: both charges' relaxations, the points of both curves, and the searches for lower electronic states (168 atoms): 166 s on one H100.", "DD-r²SCAN relaxation of the perfect supercell, and band edges in the primitive cell, in our DFT code (168 atoms): 17 s on one H200.", "HISS in our DFT code: both charges' relaxations, the points of both curves, and the searches for lower electronic states (168 atoms): 183 s on one H100.", "HISS relaxation of the perfect supercell, and band edges in the primitive cell, in our DFT code (168 atoms): 37 s on one H200.", "r²SCAN in our DFT code: both charges' relaxations, the points of both curves, and the searches for lower electronic states (168 atoms): 523 s on 32 vCPUs (AMD EPYC 9755).", "r²SCAN relaxation of the perfect supercell, and band edges in the primitive cell, in our DFT code (168 atoms): 12 s on 32 vCPUs (AMD EPYC)."]}